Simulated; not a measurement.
{"formula": "RaZnAm2O5", "space_group": "I4/mcm", "property": "electric field gradients and quadrupole couplings", "method": {"name": "r²SCAN", "program": "dft", "known_error": "In our tests on 74 crystals, none a known magnet or with a U, 83 quadrupole couplings lay typically 10% from the measured ones, but small ones can be far off, and in four salts with nearly degenerate d orbitals Fe's Mössbauer splittings were mostly 1.6 to 3 times too large."}, "notes": ["The gradients are for atoms at rest. Vzz is the tensor's principal value of largest size. A coupling is the size of eQVzz/h, for the isotope's tabulated quadrupole moment Q (Stone, IAEA, INDC(NDS)-0833, 2021). A site's number counts its element's sites in the structure's order.", "Spin–orbit coupling is left out, which can move the gradients at and beside Am. In our tests it moved some heavy elements' by next to nothing, and Bi's in Bi₂Se₃ by over half.", "We haven't compared a gradient at Ra with measurement, so the known error doesn't cover it.", "The gradients are those of the magnetic state, whose order, uneven filling of the orbitals or slight distortion can give a site a gradient or an asymmetry that the structure's symmetry forbids. Where it makes a site's atoms differ, the largest is given. An NQR line leaves out the hyperfine field of that order, which would split it.", "The remaining notes are on the crystal's structure and ground state.", "Nearly all the compounds of Am and Ra from which the hull is built are copies of like elements' compounds, so a missing competing phase is likelier than usual.", "A partly filled 5f shell has several states in r²SCAN, and a calculation can end in one that is up to 0.1 eV per atom above the lowest, with another gap and another ranking of the magnetic orders. In our tests against measurement, r²SCAN bound trivalent americium too weakly, by about 0.8 eV for each Am atom, and tetravalent by 0.4. So it can make americium divalent where it really isn't.", "The ground state's moments on americium are the spins alone, without the orbital moments that spin–orbit coupling brings. In trivalent americium, the usual kind, the orbital moment cancels the spin, so americium may really have no moment.", "r²SCAN puts the filled 5f levels of americium too high and the empty ones too low, so the real gap may be much wider than r²SCAN's, as it was by 1.5 to 2 eV in our tests of three dioxides.", "With spin–orbit coupling a gap in r²SCAN is usually too narrow, so it needn't be nearer the real one than the gap without.", "r²SCAN can choose the wrong magnetic order, or give one to a crystal that really has none."], "caution": "The crystal's structure or ground state is in some doubt; see the notes after the results.", "structure": {"cell": {"a": 6.754, "c": 11.73}, "sites": [["Ra", "4a", 0, 0, 0.25], ["Zn", "4b", 0, 0.5, 0.25], ["Am", "8h", 0.1765, 0.6765, 0], ["O", "4c", 0, 0, 0], ["O", "16l", 0.1443, 0.6443, 0.3693]], "relaxed_in": "r²SCAN", "starting_structure": "a guess, made by putting other elements into another crystal's structure, with its cell estimated from like compounds, by learned potentials and a fit to DFT's volumes"}, "values": {"sites": {"Ra": {"Vzz_1e21_V_per_m2": -15.3, "asymmetry": 0.55}, "Zn": {"Vzz_1e21_V_per_m2": -6.16, "asymmetry": 0.26, "Vzz_axis": "along c", "isotope": "67Zn", "quadrupole_coupling_size_MHz": 18.2, "highest_NQR_line_MHz": 5.38}, "Am": {"Vzz_1e21_V_per_m2": null}, "O1": {"Vzz_1e21_V_per_m2": -3.2, "asymmetry": 0.69, "isotope": "17O", "quadrupole_coupling_size_MHz": 1.98, "highest_NQR_line_MHz": 0.551}, "O2": {"Vzz_1e21_V_per_m2": 3.19, "asymmetry": 0.08, "isotope": "17O", "quadrupole_coupling_size_MHz": 1.97, "highest_NQR_line_MHz": 0.591}}}, "ground_state": {"method": "r²SCAN", "program": "dft", "energy_above_hull_meV_per_atom": 45, "magnetic_order": "ferromagnetic", "kind_of_order_is_decided_in_this_method": false}, "notes_on_the_results": {"notes": ["In 10²¹ V/m², Vzz comes out as −16.0 (asymmetry 0.42) at Am. That isn't given as a value, since the f shell may be partly filled, and this calculation can't be relied on for which of its orbitals are filled.", "The remaining notes are on the crystal's structure and ground state.", "Another structure of this formula, one built by analogy with a form of BaSm₂ZnO₅, in space group Pnma, lies 27 meV per atom below the crystal.", "The magnetic order is undecided, since an order that lay near or below parallel spins in rougher runs has no final run on this structure.", "The gap depends on the magnetic order: on the k-points of the final runs in r²SCAN, an order with opposed spins at +8.2 meV per Am has a gap about 0.3 eV wider than the given order's.", "A distortion to a lower symmetry shifts atoms by up to 0.06 Å, which is averaged out in the structure that is given."]}, "run_times": {"this_property": ["r²SCAN single point with electric field gradients (36 atoms, 216 k-points, spin-polarised): 5.2 min on 16 vCPUs (Intel Xeon)."]}}